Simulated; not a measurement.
{"series": "Core levels of the products of the adsorption of HBr on bare Cu", "what_changes": "the face", "about": "These values are gathered from the members' own records, and the series may have further members that aren't given here. A pair of members is compared in the methods that have both. The methods disagree on it if two put it in opposite orders, each by more than any stated margin, and it's otherwise too close to tell if one is within that margin. Signs are counted likewise. A percentage is null where the mean size is within the margin. Agreement between methods doesn't show that they're right.", "quantities": [{"quantity": "Br 3d5/2 binding energy from the Fermi level, in eV", "methods_and_checks": ["Plane-wave PAW DFT in VASP 6.6.1, as the difference of total energies with and without a core hole, corrected on a surface for the hole's periodic images. Each functional takes the same structure, which r²SCAN+rVV10 in our DFT code relaxed, mostly from a learned potential's proposal. Each element's binding energies are tied to one measured line, so the functionals' agreement on their size shows little, and it's their changes between members that test them. The runs have a frozen core, and on our test molecules r²SCAN's 2p shifts of Al, Si, P and S were on average 6 to 7% larger than all-electron PySCF's, by up to 0.6 eV, and some metals' were off by as large a share or more. A small shift whose initial- and final-state parts nearly cancel can be off by a larger one. A member with unlike atoms of an element gives the sort that its note names. Unless the quantity names an element, that atom can be of another element from one member to the next, as the one that binds comes first. Outside metals each face has its own zero, its vacuum level, so a change of binding energy between faces includes that of their potentials, and spectra wouldn't show it as it stands. Members can differ in their site and coverage, and their own records have the known errors."], "members": [{"member": "bare Cu(111)", "note": "3d5/2 of Br, bonded to 3 Cu of the surface", "r²SCAN": 68.72, "RPBE": 68.83, "PBEsol": 68.79}, {"member": "bare Cu(100)", "note": "3d5/2 of Br, bonded to 4 Cu of the surface", "r²SCAN": 69.13, "RPBE": 69.22, "PBEsol": 69.18}], "agreement": {"margin": 0.1, "all methods": {"on_each_member's_sign": {"agree": 2, "disagree": 0}, "on_each_pair's_order": {"agree": 1, "disagree": 0}}, "RPBE against r²SCAN": {"on_each_member's_sign": {"agree": 2, "disagree": 0}, "on_each_pair's_order": {"agree": 1, "disagree": 0}, "mean_difference": 0.1, "mean_absolute_difference_as_percent_of_the_mean_size": 0.1, "mean_absolute_difference_in_changes_between_members_as_percent_of_their_mean_size": 4.9}, "PBEsol against r²SCAN": {"on_each_member's_sign": {"agree": 2, "disagree": 0}, "on_each_pair's_order": {"agree": 1, "disagree": 0}, "mean_difference": 0.06, "mean_absolute_difference_as_percent_of_the_mean_size": 0.1, "mean_absolute_difference_in_changes_between_members_as_percent_of_their_mean_size": 4.9}}}, {"quantity": "shift from free HBr's Br bonded to H, in eV", "methods_and_checks": ["Plane-wave PAW DFT in VASP 6.6.1, as the difference of total energies with and without a core hole, corrected on a surface for the hole's periodic images. Each functional takes the same structure, which r²SCAN+rVV10 in our DFT code relaxed, mostly from a learned potential's proposal. Each element's binding energies are tied to one measured line, so the functionals' agreement on their size shows little, and it's their changes between members that test them. The runs have a frozen core, and on our test molecules r²SCAN's 2p shifts of Al, Si, P and S were on average 6 to 7% larger than all-electron PySCF's, by up to 0.6 eV, and some metals' were off by as large a share or more. A small shift whose initial- and final-state parts nearly cancel can be off by a larger one. A member with unlike atoms of an element gives the sort that its note names. Unless the quantity names an element, that atom can be of another element from one member to the next, as the one that binds comes first. Outside metals each face has its own zero, its vacuum level, so a change of binding energy between faces includes that of their potentials, and spectra wouldn't show it as it stands. Members can differ in their site and coverage, and their own records have the known errors."], "members": [{"member": "bare Cu(111)", "note": "3d5/2 of Br, bonded to 3 Cu of the surface; counted from free HBr's Br bonded to H", "r²SCAN": -3.79, "RPBE": -3.92, "PBEsol": -3.65}, {"member": "bare Cu(100)", "note": "3d5/2 of Br, bonded to 4 Cu of the surface; counted from free HBr's Br bonded to H", "r²SCAN": -3.64, "RPBE": -3.77, "PBEsol": -3.5}], "agreement": {"margin": 0.1, "all methods": {"on_each_member's_sign": {"agree": 2, "disagree": 0}, "on_each_pair's_order": {"agree": 1, "disagree": 0}}, "RPBE against r²SCAN": {"on_each_member's_sign": {"agree": 2, "disagree": 0}, "on_each_pair's_order": {"agree": 1, "disagree": 0}, "mean_difference": -0.13, "mean_absolute_difference_as_percent_of_the_mean_size": 3.5, "mean_absolute_difference_in_changes_between_members_as_percent_of_their_mean_size": 0.0}, "PBEsol against r²SCAN": {"on_each_member's_sign": {"agree": 2, "disagree": 0}, "on_each_pair's_order": {"agree": 1, "disagree": 0}, "mean_difference": 0.14, "mean_absolute_difference_as_percent_of_the_mean_size": 3.8, "mean_absolute_difference_in_changes_between_members_as_percent_of_their_mean_size": 0.0}}}, {"quantity": "shift from the substrate's own line, of a surface atom that the species has changed, in eV", "methods_and_checks": ["Plane-wave PAW DFT in VASP 6.6.1, as the difference of total energies with and without a core hole, corrected on a surface for the hole's periodic images. Each functional takes the same structure, which r²SCAN+rVV10 in our DFT code relaxed, mostly from a learned potential's proposal. Each element's binding energies are tied to one measured line, so the functionals' agreement on their size shows little, and it's their changes between members that test them. The runs have a frozen core, and on our test molecules r²SCAN's 2p shifts of Al, Si, P and S were on average 6 to 7% larger than all-electron PySCF's, by up to 0.6 eV, and some metals' were off by as large a share or more. A small shift whose initial- and final-state parts nearly cancel can be off by a larger one. A member with unlike atoms of an element gives the sort that its note names. Unless the quantity names an element, that atom can be of another element from one member to the next, as the one that binds comes first. Outside metals each face has its own zero, its vacuum level, so a change of binding energy between faces includes that of their potentials, and spectra wouldn't show it as it stands. Members can differ in their site and coverage, and their own records have the known errors."], "members": [{"member": "bare Cu(111)", "note": "2p3/2 of surface Cu bonded to 9 Cu, and to Br of the species", "r²SCAN": -0.19, "RPBE": -0.2, "PBEsol": -0.2}, {"member": "bare Cu(100)", "note": "2p3/2 of surface Cu bonded to H and 8 Cu, and to Br of the species", "r²SCAN": -0.09, "RPBE": -0.1, "PBEsol": -0.09}], "agreement": {"margin": 0.1, "all methods": {"on_each_member's_sign": {"agree": 1, "disagree": 0, "too_close_to_tell": 1}, "on_each_pair's_order": {"agree": 0, "disagree": 0, "too_close_to_tell": 1}}, "RPBE against r²SCAN": {"on_each_member's_sign": {"agree": 1, "disagree": 0, "too_close_to_tell": 1}, "on_each_pair's_order": {"agree": 0, "disagree": 0, "too_close_to_tell": 1}, "mean_difference": -0.01, "mean_absolute_difference_as_percent_of_the_mean_size": 7.1, "mean_absolute_difference_in_changes_between_members_as_percent_of_their_mean_size": null}, "PBEsol against r²SCAN": {"on_each_member's_sign": {"agree": 1, "disagree": 0, "too_close_to_tell": 1}, "on_each_pair's_order": {"agree": 0, "disagree": 0, "too_close_to_tell": 1}, "mean_difference": -0.005, "mean_absolute_difference_as_percent_of_the_mean_size": 3.6, "mean_absolute_difference_in_changes_between_members_as_percent_of_their_mean_size": null}}}]}